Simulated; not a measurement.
{"formula": "La3Co2B2N3", "space_group": "I4/mmm", "property": "surface energy and work function", "of": {"face": "(1 0 1)", "terminations": ["Co, with B at 0.18 Å beneath it as cut", "La, with N at 0.49 Å and La at 0.97 Å beneath it as cut"]}, "method": {"name": "r²SCAN on a slab", "program": "dft", "known_error": "In our r²SCAN tests, work functions were 0.2 eV too low on average and up to 0.7 (37 faces of 16 crystals), and five elements' mean surface energies within 21% of measurement; compounds' are untested."}, "notes": ["The slab has no spin, so any moment that Co would take up at the face is left out.", "The surface stress is rough: in our test on one face of a metal, it went from 0.8 to 1.9 N/m with the mesh and the thickness.", "The slab's two sides differ, so its energy and stress are their means, and any pair of numbers is in the order of the terminations.", "The slab is bare and stoichiometric. A learned potential (PET-OMat) chose its cut and starting positions, from which r²SCAN relaxed it, with its middle held. A reconstruction may have been missed, and no other thickness was tried.", "The remaining notes are on the crystal's structure and ground state.", "r²SCAN puts the magnetic metals Cr, Fe and Co too low in energy beside many of their compounds, so this crystal's energy above the hull may be too high."], "structure": {"cell": {"a": 3.725, "c": 20.061}, "sites": [["La", "2a", 0, 0, 0], ["La", "4e", 0, 0, 0.3674], ["Co", "4d", 0, 0.5, 0.25], ["B", "4e", 0, 0, 0.2011], ["N", "2b", 0, 0, 0.5], ["N", "4e", 0, 0, 0.1271]], "relaxed_in": "r²SCAN", "starting_structure": "a calculated one from the Alexandria database", "slab": {"atoms": 30, "thickness_A": 11.0, "surface_cell": {"a": 3.72, "b": 10.37, "gamma": 100.3}}}, "values": {"mean_surface_energy_J_per_m2": 1.86, "work_function_eV": [3.22, 1.81], "mean_tensile_surface_stress_averaged_over_directions_N_per_m": 0.5, "outer_atoms_move_out_from_slab_middle_A": [{"Co": -0.36}, {"La": -0.05}]}, "ground_state": {"method": "r²SCAN", "program": "dft", "energy_above_hull_meV_per_atom": 23, "magnetic_order": "none"}, "notes_on_the_results": {"notes": ["The cut breaks 18.4 La–La (3.72 to 3.74 Å), 15.8 La–N (2.63 to 2.64 Å), 10.5 La–Co (3.00 Å), 5.3 Co–B (2.11 Å) and 5.3 Co–Co (2.63 Å) bonds per nm², besides 13.2 La–B (2.97 to 3.34 Å) contacts, for the two new faces together.", "Another cut of this face gives 1.75 J/m²."]}, "run_times": {"this_property": ["The learned potential PET-OMat, first guess at the structure, which DFT may not use (10 atoms): 10 s on 4 vCPUs (Intel Xeon).", "The learned potential PET-OMat, screening and relaxations of candidate slabs, 3 runs (at most 112 atoms): from 2.0 min (1 face) to 6.0 min (13 faces) on 16 vCPUs (AMD EPYC), summing to 10 min.", "r²SCAN relaxation in a fixed cell, 5 runs (cell with vacuum): from 22 s (20 atoms, 100 k-points, 5 steps) to 3.6 min (60 atoms, 20 k-points, 5 steps) on 16 vCPUs (Intel Xeon), summing to 10 min.", "r²SCAN single point, 10 runs: from 29 s (20 atoms, 225 k-points, cell with vacuum) to 3.8 min (80 atoms, 33 k-points, cell with vacuum) on 16 vCPUs (Intel Xeon), summing to 16 min.", "Together these used 9.8 vCPU-hours.", "These runs were for 5 cuts of its faces together."]}}